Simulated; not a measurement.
{"formula": "C14H8CuN8", "space_group": "Cc", "property": "orbital make-up of the electronic states", "method": {"name": "r²SCAN+rVV10, with Löwdin's projections of the states", "program": "our DFT code", "known_error": "In our tests on 61 crystals, our DFT code and VASP agreed within 0.05 eV on a centre and 1 point on a share nine times in ten, but another choice of orbitals often changes a share by 10 to 60% of itself, and typically moves a centre by 0.1 eV, or by 0.3 for an early metal's d and 0.7 for a metal's p."}, "notes": ["Our DFT code projects the states on free atoms' orbitals, made orthogonal by Löwdin's method, and our own script averages over energy, so counts and shares are approximate.", "A shell's centre is the mean energy of the middle 80% of its filled states, over all its element's atoms, and its marks are the means around their 10% and 90% points. Its count includes its share of the bonds, so a formally empty shell has one too.", "Energies are from the valence-band top, and states are counted down to −12 eV. A shell may have gaps between its marks, so its centre is a mean and needn't be a level. Weight in a distant band can pull a mark far out, and the centre too.", "The shares of the highest filled and the lowest empty state are means over any states that are degenerate with them. Those within 0.3 eV can differ, since a flatter band nearby can outweigh that state.", "The rest of the states lies in shells that aren't named, such as most elements' outer s, or in no orbital, as between the atoms. Most metals' empty p shells aren't projected on, so their neighbours' counts and shares take in part of that weight.", "The remaining notes are on the crystal's structure and ground state.", "Without a U, the gap in r²SCAN+rVV10 of a compound with moments on an open d shell can be several times too narrow.", "r²SCAN+rVV10 can choose the wrong magnetic order, or give one to a crystal that really has none."], "caution": "Some of these results are doubtful; see the notes after them.", "values": {"filled_shells": {"Cu 3d": {"electrons_per_atom": 9.2, "centre_eV": -2.34, "lower_mark_eV": -5.1, "upper_mark_eV": -0.7}, "C 2p": {"electrons_per_atom": 2.6, "centre_eV": -5.13, "lower_mark_eV": -9.9, "upper_mark_eV": -1.9}, "N 2p": {"electrons_per_atom": 3.7, "centre_eV": -3.95, "lower_mark_eV": -9.0, "upper_mark_eV": -0.6}, "H 1s": {"electrons_per_atom": 0.7, "centre_eV": -6.13, "lower_mark_eV": -10.0, "upper_mark_eV": -3.5}}, "shares_within_0.3_eV_of_the_valence_band_top_percent": {"N 2p": 69, "Cu 3d": 22, "C 2p": 4, "the rest": 4}, "shares_within_0.3_eV_of_the_conduction_band_bottom_percent": {"Cu 3d": 59, "N 2p": 22, "C 2p": 4, "H 1s": 1, "the rest": 14}, "shares_of_the_highest_filled_state_percent": {"N 2p": 58, "Cu 3d": 34, "C 2p": 4, "the rest": 5}, "shares_of_the_lowest_empty_state_percent": {"Cu 3d": 59, "N 2p": 21, "C 2p": 4, "H 1s": 1, "the rest": 14}, "other_spins_edge_below_the_valence_band_top_eV": 0.24, "other_spins_edge_above_the_conduction_band_bottom_eV": 0.95, "top_and_bottom_have_opposite_spins": false}, "structure": {"cell": {"a": 8.509, "b": 17.388, "c": 9.834, "beta": 113.76}, "sites": [["Cu", "4a", -0.0003, 0.1871, -0.0068], ["C", "4a", -0.0024, 0.2297, 0.3442], ["C", "4a", 0.0279, 0.0963, 0.7289], ["C", "4a", 0.0403, 0.0222, 0.1251], ["C", "4a", 0.054, 0.4318, 0.0272], ["C", "4a", 0.0881, 0.3537, 0.026], ["C", "4a", 0.1499, 0.3908, 0.7378], ["C", "4a", 0.146, 0.3723, 0.3792], ["C", "4a", 0.1747, 0.2395, 0.4015], ["C", "4a", 0.2553, 0.0993, 0.4425], ["C", "4a", 0.2988, 0.1764, 0.4439], ["C", "4a", 0.3853, 0.0447, 0.486], ["C", "4a", 0.396, 0.1779, 0.1343], ["C", "4a", 0.3933, 0.2056, 0.8047], ["C", "4a", 0.4686, 0.1334, 0.8218], ["N", "4a", 0.0085, 0.0845, 0.0783], ["N", "4a", 0.059, 0.3295, 0.6829], ["N", "4a", 0.0964, 0.0447, 0.6763], ["N", "4a", 0.2486, 0.4406, 0.7906], ["N", "4a", 0.2456, 0.31, 0.4193], ["N", "4a", 0.2498, 0.1936, 0.0867], ["N", "4a", 0.4638, 0.1988, 0.4863], ["N", "4a", 0.4845, 0.3508, 0.2788], ["H", "4a", 0.1591, 0.4724, 0.064], ["H", "4a", 0.1226, 0.0826, 0.4101], ["H", "4a", 0.2111, 0.4271, 0.3919], ["H", "4a", 0.2176, 0.3321, 0.06], ["H", "4a", 0.2551, 0.2122, 0.7606], ["H", "4a", 0.3542, 0.0156, 0.989], ["H", "4a", 0.3912, 0.0819, 0.7884], ["H", "4a", 0.4427, 0.3274, 0.8299]], "relaxed_in": "r²SCAN+rVV10", "starting_structure": "a measured one from the Crystallography Open Database"}, "ground_state": {"method": "r²SCAN+rVV10", "program": "our DFT code", "energy_above_hull_meV_per_atom": 291, "magnetic_order": "ferromagnetic", "kind_of_order_is_decided_in_this_method": false}, "notes_on_the_results": {"notes": ["What a shell has below the lowest energy that is counted, as in the 2s bands of N, O and F, is left out, so its count can be short. That limit may run through a band here, so the marks and centres of H 1s may depend on it.", "The remaining notes are on the crystal's structure and ground state.", "Its volume ends 6% smaller and its cell's c ends 6% shorter than in the measured structure from which it began. The calculation leaves out thermal and zero-point expansion.", "The magnetic order is undecided, since the lowest states are too close to rank with confidence.", "The gap depends on the order: in r²SCAN+rVV10 and on the same k-points, another state, with opposed spins and no net moment, has a gap that is 0.10 eV wider."]}, "run_times": {"this_property": ["Our DFT code, r²SCAN+rVV10 single point with density of states (62 atoms, 48 k-points, 448-point k-mesh for the density of states, spin-polarised): 15 min on 16 vCPUs (AMD EPYC)."]}}